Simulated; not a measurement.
{"formula": "Ba2Sn", "space_group": "Pnma", "property": "point defect", "of": {"defect": "interstitial H"}, "method": {"name": "HSE06 supercell at one k-point, with the atoms held where r²SCAN left them after a search in PBEsol, and corrected for its size", "program": "VASP 6.6.1, with our DFT code for the band gap and the permittivities, and pydefect 0.10.1 for the correction", "known_error": "Hydrogen's levels were 0.09 eV from measured ones on average in eight semiconductors."}, "notes": ["VASP then ran HSE06 on three of the defect's structures and on the perfect cell, with the atoms held. Those are the states that were stable in r²SCAN or might become so, and the hybrid hasn't tested any other charge. The valence-band top is the perfect cell's highest level, moved by r²SCAN's step from its k-point to the true top, and the gap of 0.4 eV is HSE06's by our DFT code. These values leave out spin–orbit coupling, which hardly changes the ground state's gap.", "Only its likeliest places were calculated, so a lower one may have been missed. Only the nearest neighbours are listed, so longer bonds may be left out."], "caution": "Some of these results are doubtful; see the notes after them.", "values": {"host_band_gap_eV": 0.36, "stable_charges": [1, -1], "further_charges_may_be_stable": true, "transition_levels": [{"charges": "+1/-1", "above_valence_band_eV": 0.01, "below_conduction_band_eV": 0.35}]}, "structure": {"cell": {"a": 8.816, "b": 5.672, "c": 10.656}, "sites": [["Ba", "4c", 0.0202, 0.25, 0.178], ["Ba", "4c", 0.1533, 0.25, 0.5795], ["Sn", "4c", 0.2491, 0.25, 0.8975]], "relaxed_in": "r²SCAN", "starting_structure": "a calculated one from the Materials Project"}, "ground_state": {"method": "r²SCAN", "program": "our DFT code", "energy_above_hull_meV_per_atom": 0, "magnetic_order": "none"}, "notes_on_the_results": {"notes": ["Charges from +1 to −1 were calculated, in a supercell of 48 atoms whose images lie 13.8 Å apart. There, at one mean-value k-point, away from Γ, VASP relaxed twelve defect structures with PBEsol, and then, with r²SCAN, the best at each charge that the defect held. A relaxation stops, often at its first step in the second functional, once it is predicted to gain under 4 meV more in the first or 8 meV in the second, and that gain is counted. One that runs out of steps may have up to 50 meV left. The size correction (after Kumagai and Oba) uses a static permittivity of 23 to 30 by axis, from our DFT code's perturbation theory with r²SCAN. That functional gives this crystal a direct gap of only 0.25 eV, so the permittivity is a rough one, from a coarse k-mesh that avoids the points of high symmetry.", "As the Fermi level rises through the gap, the defect's charge goes from +1 to −1. (+1/−1) lies 0.01 eV above the valence-band top and 0.35 eV below the conduction-band bottom. It takes more than one electron at once, but there the charge 0 lies 0.01 eV higher by a hydrogen-like estimate, so near that a negative U isn't shown.", "Counting from the valence-band top, the study from r²SCAN's energies, in the same gap, has (+1/−1) at 0.04 eV.", "At a charge of +1, it has 1 Sn at 1.86 Å. At a charge of −1, it has 4 Ba at 2.53 to 2.67 Å.", "The level (+1/−1) lies so near the valence-band top that the charge +1 may not be stable.", "The remaining notes are on the crystal's structure and ground state.", "In r²SCAN, a gap as narrow as this crystal's is often half the real one, or less."]}, "run_times": {"this_property": ["Our DFT code, r²SCAN single point, 2 runs (12 atoms): 11 s (24 k-points) and 22 s (90 k-points) on 4 vCPUs (AMD EPYC).", "Our DFT code, HSE06 single point with band energies, 2 runs (12 atoms, 45 k-points): 2.4 min (bands at 3 k-points) and 3.1 min (bands at 7 k-points) on 32 vCPUs (AMD EPYC).", "Our DFT code, r²SCAN single point with band energies (12 atoms, 54 k-points, bands at 4 k-points): 16 s on 4 vCPUs (AMD EPYC).", "Our DFT code, r²SCAN DFPT permittivity and Born charges with their ground state (12 atoms, 16 k-points): 3.3 min on 16 vCPUs (AMD EPYC).", "Our DFT code, r²SCAN DFPT Γ-point phonons with their ground state (12 atoms, 16 k-points): 5.2 min on 16 vCPUs (AMD EPYC).", "pydefect, finite-size charge corrections, 14 runs: 2 to 3 s each on 4 vCPUs (Intel Xeon), summing to 29 s.", "Its runs, timed or not, include those on the perfect crystal, and the semilocal search for the defect's structures."]}}